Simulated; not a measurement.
{"stack_from_the_bottom_up": "Ti-terminated TiN(111) | MoSi2(110)", "subject": "The electrical resistance and the adhesion of a clean, sharp join of two conductors, as at the floor of a via in a chip's wiring.", "series": ["Sharp joins of MoSi2 and TiN (what changes is their faces or their orientation, and with those the strains of the match)", "Sharp joins with Ti-terminated TiN(111) (what changes is the other conductor, and with it the match of the lattices)", "Sharp joins with MoSi2(110) (what changes is the other conductor, and with it the match of the lattices)"], "method": {"structure": "Plane-wave PAW r²SCAN in our DFT code, at 0 K, with a smooth cutoff centred on 510 eV and no spin–orbit coupling. The slab has 108 atoms and 54 Å², with vacuum beyond it and a dipole correction. Its crystals share one plane lattice, at which each bulk was relaxed along the normal. Each lead's outer planes keep that bulk's spacing, and the upper ones move as one block. The rest was relaxed with 16 k-points in the plane and 0.2 eV of Gaussian smearing, with spin. The candidate forms were ranked without spin, and only the lowest few were tried with it.", "search": "The learned potentials PET-MAD-XS and PET-MAD proposed forms, in 360 relaxations and short anneals. Those varied each crystal's translation and twin, and the number of each lead's atoms at its face (by whole formula units), which come from or go to its bulk. 2 of 2 independent searches ended within 0.01 J/m² of PET-MAD's lowest. r²SCAN relaxed 1 form, and the lowest that kept both leads' crystals whole is given. The faces, their terminations and orientation, and the repeat were chosen, and not searched. The interfaces were kept sharp, so mixing and reaction weren't tried.", "resistance": "Landauer transmission at zero bias between two semi-infinite perfect crystals, from plane-wave PAW DFT in our DFT code, in r²SCAN, PBEsol and LAK (the meta-GGA of Lebeda, Aschebrock and Kümmel), all on one structure. The junction's potential comes from a slab of 209 atoms, with about 15 Å or more of each crystal, k-points that span 38 Å or more, a Gaussian smearing of 0.1 eV and no search for lower electronic states. Each crystal's potential comes from a bulk run of its own. The plane waves fade out smoothly around 510 eV in r²SCAN, 480 eV in PBEsol and 570 eV in LAK. The conductance per area, G, is averaged over the electrons' energies at 300 K, with the atoms at rest, and is summed over 100 inequivalent k-points in r²SCAN, on a fixed mesh of 14×14. With G₁ and G₂ the perfect crystals' ballistic conductances, the specific resistance is 1/G − (1/G₁ + 1/G₂)/2, a formula that takes the arriving electrons' directions to be randomised. 1 fΩ m² is 10⁻¹⁵ Ω m².", "adhesion": "The work of adhesion parts two materials. A bare lead is left with a perfect, pure face, for which any atoms come from or go to its bulk. Each half keeps the stack's plane lattice, and was shaken and relaxed by r²SCAN, with no search for reconstructions. The energies are single points with 36 k-points and 0.15 eV of smearing, extrapolated to none, each with a search for lower electronic states, which tries other magnetic orders in r²SCAN only. PBEsol and RPBE use r²SCAN's structures, scaled evenly to their own mean volume of the two leads."}, "checks_and_errors": {"resistance": "This method missed its lab check. On sharp joins of 27 pairs of elemental metals, the main method differed from the resistances measured in cold, mostly sputtered multilayers by a factor of 1.8 on average, with 16 too high, and several off by over threefold. A magnet counted by a quarter of the sum of its two spins' resistances. Without the 4 pairs that mix most in those samples the mean factor was 1.6. Where two pairs' measurements differ by over 75%, it ordered them rightly 83% of the time. Through a layer of h-BN it was many orders of magnitude under the one measurement, whose transferred sheet may not have been in clean contact. We found no usable measurement for a conducting liner, a residue or a compound's join. As a second code, SIESTA with TBtrans repeated 88 of our smaller junctions in PBEsol, on the same structures and by the same formula. Of those, 53 had a liner or residue, and 81 were drawn at random. It gave no result on 2 more. It hadn't finished 2 more. Our DFT code's whole resistance differed from SIESTA's by a median 1.9%, and by at most 17%.", "adhesion": "Works of adhesion missed our lab check, on 12 similar pairs, nearly all with Cu. Clean cells at 0 K differed from the measurements, most of which were made hot, by 99% of their size on average (10 too high).", "our_tests_of_these_stacks": "In 12 stacks, longer leads with refined k-points moved the resistance by under 4%, but by 9% through graphene. In eight, denser k-points moved the work by under 1%. Relaxing 4 Å more of each lead moved the work by up to 3%, and the resistance by up to 4% in six joins and by 5, 9 and 21% through three crystalline films. In 12 joins drawn at random, a search of twice the effort from another seed found a form over 0.01 J/m² lower once, by 0.02 J/m². Another orientation can change both values far more. ", "limits": "A real join is often rough, mixed or contaminated. A small repeat has no widely spaced misfit dislocations, and fixes the crystals' orientation and strain."}, "layers_in_r²SCAN": {"lower TiN": {"crystal": "rock salt", "surface_cells": 7, "principal_strains_in_the_plane_percent": [-0.5, -0.6], "strain_along_the_normal_percent": 0.4}, "upper MoSi2": {"crystal": "C11b", "surface_cells": 3, "principal_strains_in_the_plane_percent": [0.6, 0.5], "strain_along_the_normal_percent": -0.2, "least_angle_between_its_closest_rows_of_metal_or_Si_atoms_and_those_of_the_crystal_below_deg": 19}, "atoms_added_to_the_lower_and_the_upper_lead's_perfect_face": [0, 0]}, "resistance": {"by_method": {"r²SCAN": {"specific_resistance_fOhm_m2": 9.46, "conductance_per_fOhm_m2": 0.07018, "perfect_crystal's_ballistic_conductance_per_fOhm_m2": {"lower TiN": 1.32, "upper MoSi2": 0.113}, "percent_of_channels_reflected": {"lower TiN": 94.7, "upper MoSi2": 38.1}, "percent_that_must_reflect_for_want_of_a_channel_at_the_same_wavevector_of_this_cell": {"lower TiN": 91.0, "upper MoSi2": 0.0}, "change_in_the_resistance_on_every_other_k_point_percent": -5.0}, "PBEsol": {"specific_resistance_fOhm_m2": 8.9, "conductance_per_fOhm_m2": 0.07484, "perfect_crystal's_ballistic_conductance_per_fOhm_m2": {"lower TiN": 1.31, "upper MoSi2": 0.122}, "percent_of_channels_reflected": {"lower TiN": 94.3, "upper MoSi2": 38.9}, "percent_that_must_reflect_for_want_of_a_channel_at_the_same_wavevector_of_this_cell": {"lower TiN": 91.0, "upper MoSi2": 0.0}, "program's_estimate_of_the_k_sum's_error_in_the_conductance_percent": 0.9}, "LAK": {"specific_resistance_fOhm_m2": 10.4, "conductance_per_fOhm_m2": 0.06423, "perfect_crystal's_ballistic_conductance_per_fOhm_m2": {"lower TiN": 1.31, "upper MoSi2": 0.104}, "percent_of_channels_reflected": {"lower TiN": 95.1, "upper MoSi2": 38.3}, "percent_that_must_reflect_for_want_of_a_channel_at_the_same_wavevector_of_this_cell": {"lower TiN": 92.0, "upper MoSi2": 0.0}, "change_in_the_resistance_on_every_other_k_point_percent": 3.5}}, "range_across_methods_as_percent_of_their_mean": 15.6, "what_it_adds_to_a_via_of_10_by_10_nm_in_r²SCAN_ohm": 94.6, "specific_resistance_if_the_join_scattered_every_electron_at_random_from_r²SCAN's_leads_fOhm_m2": 4.79}, "adhesion": {"lower TiN | upper MoSi2": {"work_of_adhesion_J_m2": {"r²SCAN": 4.35, "PBEsol": 4.57, "RPBE": 3.82}, "work_functions_of_the_parted_faces_in_r²SCAN_eV": {"lower half": 4.5, "upper half": 4.13}}}, "with_copper_for_comparison": {"Ti-terminated TiN(111) | Cu(111)": {"specific_resistance_fOhm_m2": {"r²SCAN": 1.45, "PBEsol": 1.51, "LAK": 1.43}, "work_of_adhesion_J_m2": {"r²SCAN": 3.71, "PBEsol": 3.91, "RPBE": 3.04}}, "Cu(111) | MoSi2(110)": {"specific_resistance_fOhm_m2": {"r²SCAN": 14.8, "PBEsol": 13.5, "LAK": 16.3}, "work_of_adhesion_J_m2": {"r²SCAN": 2.84, "PBEsol": 3.14, "RPBE": 2.22}}}, "bonds_and_charges_in_r²SCAN": {"lower TiN | upper MoSi2": {"spacing_of_the_two_first_layers_A": 2.32, "their_ranges_of_heights_A": [0.11, 0.38], "pairs_of_the_two_materials": {"N-Si": {"shortest_A": 3.41}, "N-Mo": {"shortest_A": 3.65}, "Ti-Si": {"shortest_A": 2.47, "within_3.07_A": {"per_nm2": 24.2, "mean_A": 2.73}}, "Ti-Mo": {"shortest_A": 2.64, "within_3.48_A": {"per_nm2": 14.9, "mean_A": 3.0}}}, "atoms_at_the_interface": {"lower TiN": {"Ti": {"atoms": 7, "mean_bader_charge_e": 1.41, "mean_hirshfeld_moment_muB": 0.06}}, "upper MoSi2": {"Mo": {"atoms": 3, "mean_bader_charge_e": -0.22, "mean_hirshfeld_moment_muB": 0.0}, "Si": {"atoms": 6, "mean_bader_charge_e": -0.46, "mean_hirshfeld_moment_muB": 0.0}}}}, "the leads' deeper relaxed planes": {"lower TiN": {"N": {"atoms": 14, "mean_bader_charge_e": -1.84, "mean_hirshfeld_moment_muB": 0.01}, "Ti": {"atoms": 14, "mean_bader_charge_e": 1.83, "mean_hirshfeld_moment_muB": 0.06}}, "upper MoSi2": {"Mo": {"atoms": 6, "mean_bader_charge_e": 0.18, "mean_hirshfeld_moment_muB": 0.0}, "Si": {"atoms": 12, "mean_bader_charge_e": -0.08, "mean_hirshfeld_moment_muB": 0.0}}}, "net_bader_charge_e_per_nm2": {"lower TiN": 6.2, "upper MoSi2": -6.2}}, "notes": ["In r²SCAN, PBEsol and LAK: a crystal has few channels. ", "r²SCAN found moments of up to 1.0 μB in the stack and 1.0 μB in the lower half, counting the slab's far faces.", "PBEsol found moments of up to 0.7 μB in the stack and 0.8 μB in the lower half, counting the slab's far faces.", "RPBE found moments of up to 0.8 μB in the stack and 0.9 μB in the lower half, counting the slab's far faces."], "structure": {"about": "The relaxed slab. Its first 28 atoms and its next 18 are perfect crystal, which the lower and the upper lead continue.", "cell_A": [[7.8772, 0.0, 0.0], [-3.9478, 6.8165, 0.0], [0.0, 0.0, 35.0]], "atoms_A": [["N", 4.496, 3.897, 10.178], ["N", 0.0, 0.002, 10.178], ["N", -0.567, 2.923, 10.178], ["N", -1.133, 5.844, 10.178], ["N", 2.248, 1.949, 10.178], ["N", 1.681, 4.871, 10.178], ["N", 5.062, 0.975, 10.178], ["Ti", 2.808, 3.572, 8.952], ["Ti", 2.242, 6.494, 8.952], ["Ti", 5.623, 2.599, 8.952], ["Ti", -2.821, 5.52, 8.952], ["Ti", 0.56, 1.625, 8.952], ["Ti", -0.006, 4.546, 8.952], ["Ti", 3.375, 0.651, 8.952], ["N", 3.369, 5.196, 7.726], ["N", 6.75, 1.301, 7.726], ["N", -1.694, 4.222, 7.726], ["N", 1.687, 0.327, 7.726], ["N", 1.121, 3.248, 7.726], ["N", 0.554, 6.169, 7.726], ["N", 3.935, 2.274, 7.726], ["Ti", 1.681, 4.871, 6.5], ["Ti", 5.062, 0.976, 6.5], ["Ti", 4.496, 3.898, 6.5], ["Ti", 0.0, 0.002, 6.5], ["Ti", -0.567, 2.924, 6.5], ["Ti", -1.133, 5.845, 6.5], ["Ti", 2.248, 1.95, 6.5], ["Mo", 6.82, 0.829, 25.364], ["Mo", 2.879, 3.101, 25.364], ["Mo", -1.063, 5.373, 25.364], ["Si", 5.496, 3.086, 25.364], ["Si", 1.554, 5.358, 25.364], ["Si", 1.56, 0.814, 25.364], ["Si", 0.261, 3.116, 25.364], ["Si", 4.197, 5.388, 25.364], ["Si", 4.203, 0.844, 25.364], ["Mo", -3.034, 6.509, 27.624], ["Mo", 4.849, 1.965, 27.624], ["Mo", 0.908, 4.237, 27.624], ["Si", -0.411, 1.95, 27.624], ["Si", 3.525, 4.222, 27.624], ["Si", -0.417, 6.494, 27.624], ["Si", 2.232, 1.98, 27.624], ["Si", -1.709, 4.252, 27.624], ["Si", 2.226, 6.524, 27.624], ["Ti", 2.255, 6.503, 16.346], ["Ti", 5.684, 2.617, 16.239], ["Ti", -2.821, 5.464, 16.25], ["Ti", 0.62, 1.644, 16.297], ["Ti", -0.062, 4.573, 16.243], ["Ti", 3.316, 0.699, 16.291], ["Ti", 2.804, 3.514, 16.248], ["N", 6.77, 1.292, 15.129], ["N", -1.695, 4.218, 15.022], ["N", 1.677, 0.304, 15.103], ["N", 1.104, 3.265, 15.102], ["N", 0.55, 6.187, 15.144], ["N", 3.967, 2.274, 15.1], ["N", 3.357, 5.184, 15.13], ["Ti", 5.06, 0.965, 13.907], ["Ti", 4.496, 3.903, 13.877], ["Ti", 7.868, 0.0, 13.913], ["Ti", -0.563, 2.912, 13.876], ["Ti", -1.124, 5.843, 13.877], ["Ti", 2.253, 1.95, 13.86], ["Ti", 1.689, 4.881, 13.901], ["N", 5.623, 2.594, 12.637], ["N", -2.821, 5.523, 12.637], ["N", 0.561, 1.62, 12.643], ["N", -0.002, 4.546, 12.641], ["N", 3.38, 0.651, 12.645], ["N", 2.805, 3.573, 12.644], ["N", 2.244, 6.496, 12.653], ["Ti", 3.938, 2.271, 11.417], ["Ti", 3.362, 5.188, 11.418], ["Ti", 6.755, 1.295, 11.418], ["Ti", -1.692, 4.222, 11.409], ["Ti", 1.685, 0.326, 11.42], ["Ti", 1.118, 3.255, 11.413], ["Ti", 0.555, 6.175, 11.419], ["Mo", 0.98, 4.236, 18.649], ["Mo", -3.07, 6.577, 18.637], ["Mo", 4.801, 1.917, 18.639], ["Si", -0.376, 6.397, 18.56], ["Si", -0.52, 2.001, 18.554], ["Si", 3.585, 4.281, 18.565], ["Si", 2.21, 6.496, 18.813], ["Si", 2.231, 1.991, 18.453], ["Si", -1.71, 4.251, 18.435], ["Mo", 2.884, 3.096, 20.86], ["Mo", -1.066, 5.373, 20.837], ["Mo", 6.82, 0.851, 20.882], ["Si", 1.558, 5.34, 20.894], ["Si", 1.569, 0.836, 20.814], ["Si", 5.492, 3.104, 20.811], ["Si", 4.201, 5.388, 20.836], ["Si", 4.191, 0.835, 20.842], ["Si", 0.255, 3.105, 20.818], ["Mo", 4.852, 1.964, 23.118], ["Mo", 0.903, 4.237, 23.118], ["Mo", -3.033, 6.511, 23.116], ["Si", 3.529, 4.223, 23.094], ["Si", -0.419, 6.497, 23.094], ["Si", -0.404, 1.961, 23.112], ["Si", -1.714, 4.249, 23.096], ["Si", 2.224, 6.525, 23.113], ["Si", 2.234, 1.974, 23.091]]}, "run_times": ["r²SCAN relaxation of a bulk crystal, in our DFT code (2 atoms): 5 s on 8 vCPUs (AMD EPYC).", "r²SCAN relaxation of a bulk crystal, in our DFT code (3 atoms): 16 s on 16 vCPUs (AMD EPYC).", "r²SCAN relaxation of the bulk crystals on their common plane lattice, in our DFT code (2 atoms): 94 s on 16 vCPUs (Intel Xeon 6975P-C).", "search for the stack's forms with the learned potentials PET-MAD-XS and PET-MAD, 2 runs (108 atoms): 458 to 712 s each on 16 vCPUs (AMD EPYC).", "r²SCAN relaxation of the stack, in our DFT code (108 atoms): 381 s on 16 vCPUs (AMD EPYC).", "r²SCAN single point, in our DFT code, 2 runs (108 atoms): 946 to 1,722 s each on 32 vCPUs (AMD EPYC, Intel Xeon).", "r²SCAN relaxation of the stack, in our DFT code (108 atoms): 284 s on 32 vCPUs (AMD EPYC).", "r²SCAN relaxation of one of the parted halves, in our DFT code, 3 runs (45 to 63 atoms): 39 to 230 s each on 16 vCPUs (AMD EPYC, Intel Xeon).", "r²SCAN single point, in our DFT code, 3 runs (45 to 63 atoms): 297 to 3,746 s each on 16 vCPUs (AMD EPYC, Intel Xeon).", "PBEsol relaxation of a bulk crystal, in our DFT code, 2 runs (2 to 3 atoms): 7 to 18 s each on 16 vCPUs (AMD EPYC).", "PBEsol single point, in our DFT code, 2 runs (45 to 63 atoms): 537 to 1,243 s each on 16 vCPUs (Intel Xeon).", "RPBE relaxation of a bulk crystal, in our DFT code, 2 runs (2 to 3 atoms): 6 to 26 s each on 16 vCPUs (AMD EPYC, Intel Xeon 6975P-C).", "RPBE single point, in our DFT code, 2 runs (45 to 63 atoms): 454 to 470 s each on 16 vCPUs (Intel Xeon).", "PBEsol single point, in our DFT code (108 atoms): 364 s on 32 vCPUs (AMD EPYC).", "RPBE single point, in our DFT code (108 atoms): 425 s on 32 vCPUs (AMD EPYC 9755).", "r²SCAN transmission in our DFT code (209 atoms): 1,240 s on 32 vCPUs (Intel Xeon).", "PBEsol transmission in our DFT code, 2 runs (209 atoms): 1,316 to 3,290 s each on 32 vCPUs (AMD EPYC, AMD EPYC 9755).", "LAK transmission in our DFT code (209 atoms): 2,134 s on 32 vCPUs (AMD EPYC 9755)."]}